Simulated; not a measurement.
{"series": "The ions of Ru(CO)3X, in the gas", "what_changes": "the ligand X", "about": "These values are gathered from the members' own records, and the series may have further members that aren't given here. A pair of members is compared in the methods that have both. The methods disagree on it if two put it in opposite orders, each by more than any stated margin, and it's otherwise too close to tell if one is within that margin. Signs are counted likewise. A percentage is null where the mean size is within the margin. Agreement between methods doesn't show that they're right.", "quantities": [{"quantity": "the vertical ionisation energy, in eV", "methods_and_checks": ["Single points in PySCF, in a triple-zeta basis with diffuse functions (quadruple zeta for CCSD(T)), on ωB97X-D3(BJ) structures, with a shared spin–orbit shift and, unless the value is vertical, zero-point energy. A member may never have been made. The check that follows covers only the members that are marked as within it. On 24 measured vertical ionisation energies of transition metals' compounds (d⁰ and d¹⁰ halides and oxides, metallocenes and two carbonyls), ωB97M-V is off by a mean of 0.22 eV (2.3%), which passes the limit of 5% that was set beforehand, as do its trends."], "members": [{"member": "Ru(allyl)(CO)3 (X = allyl, allyl)", "ωB97M-V": 7.27, "PBE0-D3(BJ)": 7.42, "r²SCAN-D4": 7.49, "B2GP-PLYP-D3(BJ)": 7.49}, {"member": "RuH(CO)3 (X = H)", "ωB97M-V": 8.87, "PBE0-D3(BJ)": 9.03, "r²SCAN-D4": 9.21, "B2GP-PLYP-D3(BJ)": 9.12, "CCSD(T)": 8.92}, {"member": "RuF(CO)3 (X = F)", "ωB97M-V": 9.16, "PBE0-D3(BJ)": 9.26, "r²SCAN-D4": 9.3, "B2GP-PLYP-D3(BJ)": 9.45, "CCSD(T)": 9.26}, {"member": "RuCl(CO)3 (X = Cl)", "ωB97M-V": 9.14, "PBE0-D3(BJ)": 9.14, "r²SCAN-D4": 9.14, "B2GP-PLYP-D3(BJ)": 9.35, "CCSD(T)": 9.16}, {"member": "RuBr(CO)3 (X = Br)", "ωB97M-V": 8.95, "PBE0-D3(BJ)": 8.92, "r²SCAN-D4": 8.92, "B2GP-PLYP-D3(BJ)": 9.08, "CCSD(T)": 8.95}, {"member": "RuI(CO)3 (X = I)", "ωB97M-V": 8.46, "PBE0-D3(BJ)": 8.46, "r²SCAN-D4": 8.46, "B2GP-PLYP-D3(BJ)": 8.5, "CCSD(T)": 8.45}], "agreement": {"margin": 0.05, "all methods": {"on_each_member's_sign": {"agree": 6, "disagree": 0}, "on_each_pair's_order": {"agree": 12, "disagree": 2, "too_close_to_tell": 1}}, "PBE0-D3(BJ) against ωB97M-V": {"on_each_member's_sign": {"agree": 6, "disagree": 0}, "on_each_pair's_order": {"agree": 13, "disagree": 1, "too_close_to_tell": 1}, "mean_difference": 0.0633, "mean_absolute_difference_as_percent_of_the_mean_size": 0.8, "mean_absolute_difference_in_changes_between_members_as_percent_of_their_mean_size": 13.0}, "r²SCAN-D4 against ωB97M-V": {"on_each_member's_sign": {"agree": 6, "disagree": 0}, "on_each_pair's_order": {"agree": 12, "disagree": 2, "too_close_to_tell": 1}, "mean_difference": 0.112, "mean_absolute_difference_as_percent_of_the_mean_size": 1.4, "mean_absolute_difference_in_changes_between_members_as_percent_of_their_mean_size": 22.9}, "B2GP-PLYP-D3(BJ) against ωB97M-V": {"on_each_member's_sign": {"agree": 6, "disagree": 0}, "on_each_pair's_order": {"agree": 13, "disagree": 0, "too_close_to_tell": 2}, "mean_difference": 0.19, "mean_absolute_difference_as_percent_of_the_mean_size": 2.2, "mean_absolute_difference_in_changes_between_members_as_percent_of_their_mean_size": 14.0}, "CCSD(T) against ωB97M-V": {"on_each_member's_sign": {"agree": 5, "disagree": 0}, "on_each_pair's_order": {"agree": 8, "disagree": 0, "too_close_to_tell": 2}, "mean_difference": 0.032, "mean_absolute_difference_as_percent_of_the_mean_size": 0.4, "mean_absolute_difference_in_changes_between_members_as_percent_of_their_mean_size": 16.2}}}, {"quantity": "the adiabatic ionisation energy, in eV", "methods_and_checks": ["Single points in PySCF, in a triple-zeta basis with diffuse functions (quadruple zeta for CCSD(T)), on ωB97X-D3(BJ) structures, with a shared spin–orbit shift and, unless the value is vertical, zero-point energy. A member may never have been made. Each ion has the lowest form that any start reached. Other isomers weren't searched for, and may lie lower. The check that follows covers only the members that are marked as within it. On 23 measured adiabatic ionisation energies of transition metals' compounds (small oxides, carbonyls, Cp compounds and three monofluorides), ωB97M-V is off by a mean of 0.22 eV (2.9%), which passes the limit of 5% that was set beforehand, as do its trends."], "members": [{"member": "Ru(allyl)(CO)3 (X = allyl, allyl)", "ωB97M-V": 6.64, "PBE0-D3(BJ)": 6.8, "r²SCAN-D4": 6.92, "B2GP-PLYP-D3(BJ)": 6.86}, {"member": "RuH(CO)3 (X = H)", "ωB97M-V": 7.2, "PBE0-D3(BJ)": 7.35, "r²SCAN-D4": 7.43, "B2GP-PLYP-D3(BJ)": 7.29, "CCSD(T)": 7.17}, {"member": "RuF(CO)3 (X = F)", "ωB97M-V": 8.07, "PBE0-D3(BJ)": 8.09, "r²SCAN-D4": 8.05, "B2GP-PLYP-D3(BJ)": 8.17, "CCSD(T)": 8.08}, {"member": "RuCl(CO)3 (X = Cl)", "ωB97M-V": 8.06, "PBE0-D3(BJ)": 8.03, "r²SCAN-D4": 7.95, "B2GP-PLYP-D3(BJ)": 8.04, "CCSD(T)": 8.01}, {"member": "RuBr(CO)3 (X = Br)", "ωB97M-V": 8.02, "PBE0-D3(BJ)": 7.97, "r²SCAN-D4": 7.88, "B2GP-PLYP-D3(BJ)": 7.95, "CCSD(T)": 7.94}, {"member": "RuI(CO)3 (X = I)", "ωB97M-V": 7.96, "PBE0-D3(BJ)": 7.86, "r²SCAN-D4": 7.75, "B2GP-PLYP-D3(BJ)": 7.78, "CCSD(T)": 7.79}], "agreement": {"margin": 0.05, "all methods": {"on_each_member's_sign": {"agree": 6, "disagree": 0}, "on_each_pair's_order": {"agree": 12, "disagree": 0, "too_close_to_tell": 3}}, "PBE0-D3(BJ) against ωB97M-V": {"on_each_member's_sign": {"agree": 6, "disagree": 0}, "on_each_pair's_order": {"agree": 12, "disagree": 0, "too_close_to_tell": 3}, "mean_difference": 0.025, "mean_absolute_difference_as_percent_of_the_mean_size": 1.1, "mean_absolute_difference_in_changes_between_members_as_percent_of_their_mean_size": 19.9}, "r²SCAN-D4 against ωB97M-V": {"on_each_member's_sign": {"agree": 6, "disagree": 0}, "on_each_pair's_order": {"agree": 12, "disagree": 0, "too_close_to_tell": 3}, "mean_difference": 0.005, "mean_absolute_difference_as_percent_of_the_mean_size": 2.2, "mean_absolute_difference_in_changes_between_members_as_percent_of_their_mean_size": 37.3}, "B2GP-PLYP-D3(BJ) against ωB97M-V": {"on_each_member's_sign": {"agree": 6, "disagree": 0}, "on_each_pair's_order": {"agree": 12, "disagree": 0, "too_close_to_tell": 3}, "mean_difference": 0.0233, "mean_absolute_difference_as_percent_of_the_mean_size": 1.5, "mean_absolute_difference_in_changes_between_members_as_percent_of_their_mean_size": 26.8}, "CCSD(T) against ωB97M-V": {"on_each_member's_sign": {"agree": 5, "disagree": 0}, "on_each_pair's_order": {"agree": 7, "disagree": 0, "too_close_to_tell": 3}, "mean_difference": -0.064, "mean_absolute_difference_as_percent_of_the_mean_size": 0.9, "mean_absolute_difference_in_changes_between_members_as_percent_of_their_mean_size": 22.3}}}, {"quantity": "the adiabatic electron affinity, in eV", "methods_and_checks": ["Single points in PySCF, in a triple-zeta basis with diffuse functions (quadruple zeta for CCSD(T)), on ωB97X-D3(BJ) structures, with a shared spin–orbit shift and, unless the value is vertical, zero-point energy. A member may never have been made. Each ion has the lowest form that any start reached. Other isomers weren't searched for, and may lie lower. The check that follows covers only the members that are marked as within it. On 36 measured adiabatic electron affinities of transition metals' compounds (mostly oxides and carbonyls, with only two halides), ωB97M-V is off by a mean of 0.20 eV (9.8%), which passes the limit of 12% that was set beforehand, as do its trends."], "members": [{"member": "Ru(allyl)(CO)3 (X = allyl, allyl)", "ωB97M-V": 1.9, "PBE0-D3(BJ)": 2.03, "r²SCAN-D4": 2.13, "B2GP-PLYP-D3(BJ)": 2.35}, {"member": "RuH(CO)3 (X = H)", "note": "ωB97M-V is 0.41 eV from CCSD(T) for this value, so the main value is unsure.", "ωB97M-V": 1.95, "PBE0-D3(BJ)": 2.2, "r²SCAN-D4": 2.41, "B2GP-PLYP-D3(BJ)": 2.67, "CCSD(T)": 2.36}, {"member": "RuF(CO)3 (X = F)", "note": "ωB97M-V is 0.39 eV from CCSD(T) for this value, so the main value is unsure.", "ωB97M-V": 2.41, "PBE0-D3(BJ)": 2.66, "r²SCAN-D4": 2.86, "B2GP-PLYP-D3(BJ)": 3.11, "CCSD(T)": 2.8}, {"member": "RuCl(CO)3 (X = Cl)", "note": "ωB97M-V is 0.38 eV from CCSD(T) for this value, so the main value is unsure.", "ωB97M-V": 2.56, "PBE0-D3(BJ)": 2.78, "r²SCAN-D4": 2.98, "B2GP-PLYP-D3(BJ)": 3.24, "CCSD(T)": 2.93}, {"member": "RuBr(CO)3 (X = Br)", "note": "ωB97M-V is 0.38 eV from CCSD(T) for this value, so the main value is unsure.", "ωB97M-V": 2.59, "PBE0-D3(BJ)": 2.8, "r²SCAN-D4": 3.0, "B2GP-PLYP-D3(BJ)": 3.26, "CCSD(T)": 2.97}, {"member": "RuI(CO)3 (X = I)", "note": "ωB97M-V is 0.37 eV from CCSD(T) for this value, so the main value is unsure.", "ωB97M-V": 2.64, "PBE0-D3(BJ)": 2.83, "r²SCAN-D4": 3.02, "B2GP-PLYP-D3(BJ)": 3.29, "CCSD(T)": 3.01}], "agreement": {"margin": 0.05, "all methods": {"on_each_member's_sign": {"agree": 6, "disagree": 0}, "on_each_pair's_order": {"agree": 11, "disagree": 0, "too_close_to_tell": 4}}, "PBE0-D3(BJ) against ωB97M-V": {"on_each_member's_sign": {"agree": 6, "disagree": 0}, "on_each_pair's_order": {"agree": 11, "disagree": 0, "too_close_to_tell": 4}, "mean_difference": 0.208, "mean_absolute_difference_as_percent_of_the_mean_size": 8.9, "mean_absolute_difference_in_changes_between_members_as_percent_of_their_mean_size": 13.7}, "r²SCAN-D4 against ωB97M-V": {"on_each_member's_sign": {"agree": 6, "disagree": 0}, "on_each_pair's_order": {"agree": 11, "disagree": 0, "too_close_to_tell": 4}, "mean_difference": 0.392, "mean_absolute_difference_as_percent_of_the_mean_size": 16.7, "mean_absolute_difference_in_changes_between_members_as_percent_of_their_mean_size": 23.7}, "B2GP-PLYP-D3(BJ) against ωB97M-V": {"on_each_member's_sign": {"agree": 6, "disagree": 0}, "on_each_pair's_order": {"agree": 11, "disagree": 0, "too_close_to_tell": 4}, "mean_difference": 0.645, "mean_absolute_difference_as_percent_of_the_mean_size": 27.5, "mean_absolute_difference_in_changes_between_members_as_percent_of_their_mean_size": 26.2}, "CCSD(T) against ωB97M-V": {"on_each_member's_sign": {"agree": 5, "disagree": 0}, "on_each_pair's_order": {"agree": 8, "disagree": 0, "too_close_to_tell": 2}, "mean_difference": 0.384, "mean_absolute_difference_as_percent_of_the_mean_size": 15.8, "mean_absolute_difference_in_changes_between_members_as_percent_of_their_mean_size": 6.4}}}, {"quantity": "the peak of the total cross section for ionisation by electrons, in Å²", "methods_and_checks": ["The binary-encounter-Bethe (BEB) model, on PySCF's Hartree–Fock orbitals with its threshold moved to DFT's ionisation energy, or on G₀W₀'s levels from ωB97X-D3(BJ). Both have core potentials beyond Ne. On 1 measured peak cross section of a transition metal's compound, BEB on Hartree–Fock's levels is off by 0.30 Å² (2.0%), but that is too few to judge."], "members": [{"member": "Ru(allyl)(CO)3 (X = allyl, allyl)", "BEB on Hartree–Fock's levels": 19.5, "BEB on G₀W₀'s levels": 23.2}, {"member": "RuH(CO)3 (X = H)", "BEB on Hartree–Fock's levels": 13.0, "BEB on G₀W₀'s levels": 15.5}, {"member": "RuF(CO)3 (X = F)", "BEB on Hartree–Fock's levels": 13.0, "BEB on G₀W₀'s levels": 15.8}, {"member": "RuCl(CO)3 (X = Cl)", "BEB on Hartree–Fock's levels": 15.4, "BEB on G₀W₀'s levels": 18.2}, {"member": "RuBr(CO)3 (X = Br)", "BEB on Hartree–Fock's levels": 16.2, "BEB on G₀W₀'s levels": 19.0}, {"member": "RuI(CO)3 (X = I)", "BEB on Hartree–Fock's levels": 17.4, "BEB on G₀W₀'s levels": 20.1}], "agreement": {"BEB on G₀W₀'s levels against BEB on Hartree–Fock's levels": {"on_each_member's_sign": {"agree": 6, "disagree": 0}, "on_each_pair's_order": {"agree": 14, "disagree": 0, "too_close_to_tell": 1}, "mean_difference": 2.88, "mean_absolute_difference_as_percent_of_the_mean_size": 18.3, "mean_absolute_difference_in_changes_between_members_as_percent_of_their_mean_size": 13.5}}}, {"quantity": "the mean static electronic polarisability, in Å³", "methods_and_checks": ["ωB97M-V without its VV10 term, in PySCF, with all electrons in x2c-TZVPPall and diffuse functions. The polarisability is the electronic part alone, from the dipole in small static fields. The check that follows covers only the members that are marked as within it. On 16 measured polarisabilities (of hydrides, halides, three metallocenes and OsO4), ωB97M-V is off by a mean of 0.31 Å³ (3.6%), which passes the limit of 6% that was set beforehand, as do its trends."], "members": [{"member": "Ru(allyl)(CO)3 (X = allyl, allyl)", "ωB97M-V": 17.6}, {"member": "RuH(CO)3 (X = H)", "ωB97M-V": 12.6}, {"member": "RuF(CO)3 (X = F)", "ωB97M-V": 12.0}, {"member": "RuCl(CO)3 (X = Cl)", "ωB97M-V": 14.4}, {"member": "RuBr(CO)3 (X = Br)", "ωB97M-V": 15.7}, {"member": "RuI(CO)3 (X = I)", "ωB97M-V": 17.9}]}]}